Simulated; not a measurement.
{"material": "ZrO2 with uncompensated vacancies on 3.12% of the O sites, as a (001) film at 0% biaxial strain", "wanted": "its permittivity, stiffness and piezoelectric constants", "series": ["ZrO2 with n uncompensated anion vacancies, in a cell of 32 formula units, as a (001) film at 0% strain: the number n changes", "Fluorite oxides with 2 uncompensated anion vacancies, in a cell of 32 formula units, as a (001) film at 0% strain: the host changes", "ZrO2 with 2 uncompensated anion vacancies, in a cell of 32 formula units, as a (001) film: the strain changes"], "method": "Plane-wave PAW DFT in our DFT code, at 0 K, in a neutral periodic cell of 32 formula units, Zr32O62, with a smooth cutoff centred at 570 eV (510 in HSE06). Structures were searched with the learned potential PET-MAD, and relaxed on the forces of r²SCAN+rVV10. Vacancies and guest anions are on the lowest sites that a search of each stress-free phase found. The search for the tetragonal phase leans against forms in which Hf and Zr lose their eighth bond, so such a form can lie lower. The film is a bulk cell with no surfaces, whose plane is held at this strain from the same composition's stress-free polar phase (positive is tensile). It can stretch and shear out of that plane. The other phases are clamped to that plane, each in the lowest of the orientations that fit it best. One that wasn't found may last in an orientation that fits less well. Values in r²SCAN, PBEsol and LDA are each relaxed again in that functional, on its own lattice. Gaps are between the last filled and the first empty level on four k-points that include Γ, after a search for lower electronic states, and HSE06's are on the r²SCAN+rVV10 structures. Optical permittivities and Born charges are by perturbation theory, on k-points that our DFT code refines. The ions' harmonic response, the stiffness and the Berry phases are by finite differences on the k-point (¼, ¼, ¼).", "definitions": "Permittivities are relative and at fixed strain, stiffnesses are at fixed field, and piezoelectric constants are the proper ones. All are those of one domain, with no part from moving walls, hopping defects or a change of phase. Axes 1, 2 and 3 are x, y and z, which lie along or near each cell's a, b and c. In the polar phase a is the long axis, and c points along the polarisation as counted from the fluorite structure. The tetragonal phase has a cell like the fluorite's, and its fourfold axis is that of its largest shift, which is usually a. d33f is along the normal of the film, with the plane across it clamped. A mean is a third of the trace. Stiffnesses are the slopes of the stress in the strained state, and C13 is that of σ3. The effective polar frequency is that at which one vibration with all the Born charges' strength would give the ions' part of the permittivity. The shifts are means along axis 3, for a field or a strain along it, and linearity is tested only there. Coordinations are Hoppe's effective ones.", "known_errors": ["Mean errors of r²SCAN+rVV10 against measurements at room temperature, with marks that were set beforehand: monoclinic and polar fluorites' static permittivity, 17% on 4 values (mark 25%); bulk yttria-stabilised zirconia's static permittivity, 21% on 4 values (mark 20%) and 44% on 1 change with doping, which misses; doped tetragonal and cubic films' static permittivity, 41% on 6 values (mark 25%), which misses; yttria-stabilised zirconia's optical permittivity, 9% on 1 value (mark 10%).", "For HfO2 and its alloys alone, the sizes were off by these amounts: static permittivity −31 to +145% (8 values).", "For ZrO2 and its alloys alone, the sizes were off by these amounts: static permittivity −11 to +27% (6 values); optical permittivity +9% (1 value).", "Laboratories differ by up to about half on these permittivities. Stiffnesses, piezoelectric constants, strained films and uncompensated vacancies weren't checked against measurements.", "Against denser k-meshes, in one or two doped cells, the semilocal permittivities, stiffnesses and e33 moved by 0.2% at most, and the shears' e by under 2%, but the one k-point splits tetragonal HfO2's two equal principal values by up to 6%.", "In 16 polar cells VASP, along our DFT code's patterns of shifts, differed on average by 2.9% in the ions' part of ε33, 3.7% in e33 and 0.6% in C33.", "In 3 doped hafnias, the standard deviation between two or three quasi-random arrangements was 0 to 2% in the monoclinic phase's mean static permittivity, 1 to 5% in the polar one's, 18 to 39% in the tetragonal one's and 7 to 43% in e33.", "In 5 doped zirconias, the standard deviation between two or three quasi-random arrangements was 0 to 1% in the monoclinic phase's mean static permittivity, 1 to 10% in the polar one's, 2 to 7% in the tetragonal one's and 3 to 32% in e33."], "doubts": ["Some of these results are doubtful; see the notes after them."], "phases": {"polar orthorhombic (Pca2₁)": {"mean_static_permittivity": {"r²SCAN+rVV10": 25.0, "r²SCAN": 25.8, "PBEsol": 26.2, "LDA": 24.5}, "static_permittivity_normal_to_the_film": {"r²SCAN+rVV10": 26.5, "r²SCAN": 27.4, "PBEsol": 27.1, "LDA": 25.3}, "static_permittivity_11_22_33": {"r²SCAN+rVV10": [21.8, 26.7, 26.5], "r²SCAN": [22.3, 27.6, 27.4], "PBEsol": [23.1, 28.5, 27.1], "LDA": [21.8, 26.5, 25.3]}, "mean_optical_permittivity": {"r²SCAN+rVV10": 5.51, "r²SCAN": 5.49, "PBEsol": 6.09, "LDA": 6.09}, "e33_C_per_m2": {"r²SCAN+rVV10": -2.03, "r²SCAN": -1.82, "PBEsol": -1.92, "LDA": -2.17}, "e31_C_per_m2": {"r²SCAN+rVV10": -1.49, "r²SCAN": -1.7, "PBEsol": -1.37, "LDA": -1.1}, "e32_C_per_m2": {"r²SCAN+rVV10": -1.84, "r²SCAN": -1.82, "PBEsol": -1.72, "LDA": -1.66}, "e15_C_per_m2": {"r²SCAN+rVV10": -0.23, "r²SCAN": -0.27, "PBEsol": -0.23, "LDA": -0.18}, "e24_C_per_m2": {"r²SCAN+rVV10": 0.71, "r²SCAN": 0.72, "PBEsol": 0.76, "LDA": 0.75}, "d33f_pm_per_V": {"r²SCAN+rVV10": -6.07, "r²SCAN": -5.28, "PBEsol": -5.93, "LDA": -6.64}, "C11_C22_C33_GPa": {"r²SCAN+rVV10": [371, 370, 335], "r²SCAN": [353, 371, 344], "PBEsol": [361, 357, 324], "LDA": [392, 373, 326]}, "C23_C13_C12_GPa": {"r²SCAN+rVV10": [117, 108, 149], "r²SCAN": [118, 103, 139], "PBEsol": [117, 111, 148], "LDA": [123, 125, 167]}, "C44_C55_C66_GPa": {"r²SCAN+rVV10": [87, 90, 127], "r²SCAN": [85, 84, 122], "PBEsol": [81, 86, 122], "LDA": [86, 94, 131]}, "gap_eV": {"r²SCAN+rVV10": 1.6, "r²SCAN": 1.58, "PBEsol": 1.28, "LDA": 1.25, "HSE06": 2.22}, "lattice_constants_A": {"r²SCAN+rVV10": [5.269, 5.063, 5.063], "r²SCAN": [5.282, 5.074, 5.079], "PBEsol": [5.254, 5.052, 5.049], "LDA": [5.212, 5.017, 5.008]}, "what_explains_them_in_r²SCAN+rVV10": {"volume_per_cation_site_A3": 33.77, "density_g_per_cm3": 6.011, "by_element": {"Zr": {"coordination": 6.5, "bond_A": 2.144, "bader_charge_e": 2.61, "mean_born_charge_e": 5.29, "shift_against_O_pm_per_MV_per_cm": 0.87, "shift_against_O_pm_per_percent_of_strain": -1.44}, "O": {"coordination": 3.4, "bond_A": 2.143, "bader_charge_e": -1.35, "mean_born_charge_e": -2.73}}, "mean_stress_in_the_plane_GPa": 0.0, "anions'_mean_polar_shift_A": 0.308, "vacancies'_and_guest_anions'_sites": [{"what": "anion vacancy", "bonded_sites": ["Zr", "Zr", "Zr", "Zr"], "nearest_vacancy_A": 3.5}, {"what": "anion vacancy", "bonded_sites": ["Zr", "Zr", "Zr", "Zr"], "nearest_vacancy_A": 3.5}], "effective_polar_frequency_per_cm": 312, "ions'_part_of_the_permittivity_33": {"linear": 21.2, "between fields of ±1 MV/cm": 21.1}, "with_the_ions_clamped": {"e33_C_per_m2": 0.67, "C33_GPa": 403}, "ions'_part_of_e33_C_per_m2": {"linear": -2.7, "between strains of ±0.5%": -2.7}}}, "tetragonal (P4₂/nmc)": {"orientation": "It has its fourfold axis in the film's plane.", "mean_static_permittivity": {"r²SCAN+rVV10": 51.3, "r²SCAN": 57.8, "PBEsol": 57.5, "LDA": 46.5}, "static_permittivity_normal_to_the_film": {"r²SCAN+rVV10": 68.3, "r²SCAN": 78.2, "PBEsol": 76.8, "LDA": 59.7}, "static_permittivity's_principal_values": {"r²SCAN+rVV10": [18.2, 66.2, 69.6], "r²SCAN": [18.1, 75.3, 80.0], "PBEsol": [19.5, 74.6, 78.3], "LDA": [19.9, 58.5, 61.1]}, "mean_optical_permittivity": {"r²SCAN+rVV10": 5.53, "r²SCAN": 5.5, "PBEsol": 6.1, "LDA": 6.16}, "gap_eV": {"r²SCAN+rVV10": 1.35, "r²SCAN": 1.36, "PBEsol": 1.04, "LDA": 0.95, "HSE06": 1.95}, "lattice_constants_A": {"r²SCAN+rVV10": [5.269, 5.063, 5.069], "r²SCAN": [5.282, 5.074, 5.082], "PBEsol": [5.254, 5.052, 5.055], "LDA": [5.212, 5.017, 5.011]}, "share_of_Hf_and_Zr_with_eight_bonds_of_those_that_vacancies_allow": {"r²SCAN+rVV10": 1.0, "r²SCAN": 1.0, "PBEsol": 1.0, "LDA": 1.0}, "what_explains_them_in_r²SCAN+rVV10": {"volume_per_cation_site_A3": 33.8, "density_g_per_cm3": 6.004, "by_element": {"Zr": {"coordination": 6.3, "bond_A": 2.149, "bader_charge_e": 2.62, "mean_born_charge_e": 5.33, "shift_against_O_pm_per_MV_per_cm": 2.57}, "O": {"coordination": 3.2, "bond_A": 2.148, "bader_charge_e": -1.35, "mean_born_charge_e": -2.75}}, "mean_stress_in_the_plane_GPa": 1.9, "anions'_mean_tetragonal_shift_along_a_b_c_A": [0.28, 0.0, 0.0], "vacancies'_and_guest_anions'_sites": [{"what": "anion vacancy", "bonded_sites": ["Zr", "Zr", "Zr", "Zr"], "nearest_vacancy_A": 4.4}, {"what": "anion vacancy", "bonded_sites": ["Zr", "Zr", "Zr", "Zr"], "nearest_vacancy_A": 4.4}], "effective_polar_frequency_per_cm": 203, "ions'_part_of_the_permittivity_33": {"linear": 62.5, "between fields of ±1 MV/cm": 62.3}}}, "monoclinic (P2₁/c)": {"orientation": "It has its long axis (when stress-free) along the film's normal and its twofold axis in the film's plane.", "mean_static_permittivity": {"r²SCAN+rVV10": 20.2, "r²SCAN": 20.6, "PBEsol": 21.3, "LDA": 20.2}, "static_permittivity_normal_to_the_film": {"r²SCAN+rVV10": 16.6, "r²SCAN": 16.9, "PBEsol": 17.3, "LDA": 16.5}, "static_permittivity's_principal_values": {"r²SCAN+rVV10": [16.4, 21.7, 22.6], "r²SCAN": [16.6, 22.2, 22.9], "PBEsol": [17.1, 22.8, 23.9], "LDA": [16.4, 21.5, 22.8]}, "mean_optical_permittivity": {"r²SCAN+rVV10": 5.52, "r²SCAN": 5.49, "PBEsol": 6.15, "LDA": 6.2}, "gap_eV": {"r²SCAN+rVV10": 0.98, "r²SCAN": 0.96, "PBEsol": 0.6, "LDA": 0.56, "HSE06": 1.52}, "lattice_constants_A": {"r²SCAN+rVV10": [5.269, 5.063, 5.263], "r²SCAN": [5.282, 5.074, 5.298], "PBEsol": [5.254, 5.052, 5.27], "LDA": [5.212, 5.017, 5.217]}, "what_explains_them_in_r²SCAN+rVV10": {"angles_deg": [81.5, 90.0, 90.0], "volume_per_cation_site_A3": 34.71, "density_g_per_cm3": 5.847, "by_element": {"Zr": {"coordination": 6.5, "bond_A": 2.14, "bader_charge_e": 2.6, "mean_born_charge_e": 5.21, "shift_against_O_pm_per_MV_per_cm": 0.46}, "O": {"coordination": 3.4, "bond_A": 2.14, "bader_charge_e": -1.34, "mean_born_charge_e": -2.69}}, "mean_stress_in_the_plane_GPa": -0.6, "vacancies'_and_guest_anions'_sites": [{"what": "anion vacancy", "bonded_sites": ["Zr", "Zr", "Zr", "Zr"], "nearest_vacancy_A": 4.3}, {"what": "anion vacancy", "bonded_sites": ["Zr", "Zr", "Zr"], "nearest_vacancy_A": 4.3}], "effective_polar_frequency_per_cm": 354, "ions'_part_of_the_permittivity_33": {"linear": 11.4, "between fields of ±1 MV/cm": 11.4}}}}, "r²SCAN+rVV10_structure_of_the_polar_phase": {"cell_A": [[10.537, 0.0, 0.0], [0.0, 10.126, 0.0], [-0.009, -0.006, 10.126]], "fractional_positions": {"Zr": "0.9826 0.9926 0.9974; 0.9831 0.9908 0.5017; 0.0186 0.7552 0.7477; 0.0155 0.7590 0.2493; 0.9846 0.4912 0.0010; 0.9840 0.4898 0.4991; 0.0150 0.2572 0.7506; 0.0151 0.2582 0.2490; 0.7616 0.9889 0.7525; 0.7660 0.9923 0.2511; 0.7354 0.7593 0.9997; 0.7357 0.7591 0.5046; 0.7661 0.4912 0.7500; 0.7655 0.4926 0.2504; 0.7342 0.2593 0.0004; 0.7348 0.2575 0.5004; 0.4835 0.9917 0.9996; 0.4835 0.9937 0.4990; 0.5164 0.7576 0.7486; 0.5169 0.7594 0.2513; 0.4846 0.4925 0.0001; 0.4851 0.4919 0.5001; 0.5165 0.2594 0.7514; 0.5151 0.2596 0.2491; 0.2659 0.9919 0.7494; 0.2649 0.9912 0.2494; 0.2340 0.7587 0.0003; 0.2354 0.7587 0.4983; 0.2665 0.4900 0.7499; 0.2654 0.4918 0.2496; 0.2341 0.2589 0.0003; 0.2341 0.2591 0.4991", "O": "0.8793 0.8539 0.6325; 0.8680 0.8547 0.3737; 0.8831 0.8534 0.1157; 0.9337 0.5917 0.8208; 0.8162 0.5860 0.5672; 0.9351 0.5887 0.3167; 0.8152 0.5892 0.0670; 0.8677 0.3552 0.8744; 0.8833 0.3533 0.6248; 0.8665 0.3548 0.3744; 0.8832 0.3567 0.1247; 0.9337 0.0847 0.8138; 0.8132 0.0850 0.5621; 0.9356 0.0880 0.3170; 0.8159 0.0915 0.0705; 0.6175 0.8967 0.8675; 0.6184 0.8947 0.3817; 0.6333 0.8963 0.1247; 0.6896 0.6648 0.8143; 0.5663 0.6642 0.5661; 0.6838 0.6617 0.3150; 0.5643 0.6641 0.0637; 0.6177 0.3969 0.8748; 0.6331 0.3948 0.6245; 0.6164 0.3939 0.3748; 0.6329 0.3955 0.1247; 0.6847 0.1635 0.8183; 0.5672 0.1585 0.5713; 0.6838 0.1604 0.3173; 0.5648 0.1619 0.0664; 0.3650 0.8562 0.8742; 0.3888 0.8587 0.6243; 0.3667 0.8558 0.3738; 0.3835 0.8557 0.1243; 0.4370 0.5859 0.8155; 0.3165 0.5902 0.5676; 0.4346 0.5900 0.3171; 0.3156 0.5893 0.0671; 0.3669 0.3547 0.8748; 0.3840 0.3554 0.6238; 0.3667 0.3567 0.3745; 0.3829 0.3561 0.1245; 0.4336 0.0900 0.8181; 0.3141 0.0901 0.5679; 0.4348 0.0895 0.3159; 0.3155 0.0888 0.0669; 0.1109 0.8906 0.8740; 0.1349 0.8933 0.6238; 0.1166 0.8951 0.3744; 0.1330 0.8951 0.1240; 0.1867 0.6595 0.8173; 0.0655 0.6607 0.5647; 0.1844 0.6618 0.3170; 0.0667 0.6600 0.0687; 0.1167 0.3942 0.8741; 0.1332 0.3936 0.6243; 0.1166 0.3944 0.3737; 0.1335 0.3950 0.1245; 0.1832 0.1591 0.8184; 0.0649 0.1601 0.5669; 0.1850 0.1617 0.3160; 0.0642 0.1637 0.0652"}}, "notes_on_the_results": {"doubts": ["In LDA the monoclinic phase's gap is under 0.6 eV, where a functional's error in the gap can weigh heavily on the responses."]}, "run_times": ["one phase's search with PET-MAD, and its r²SCAN+rVV10 relaxations in our DFT code, 3 runs (96 atoms): 53 to 91 s each on 4 vCPUs (AMD EPYC).", "r²SCAN+rVV10 single points in our DFT code with a vacancy on each distinct site, and relaxations with steps from PET-MAD, 6 runs (94 to 95 atoms): 290 to 2,076 s each on 4 vCPUs (AMD EPYC).", "one phase's r²SCAN+rVV10 relaxations in our DFT code as a clamped film, with starts and steps from PET-MAD, 3 runs (94 atoms): 318 to 596 s each on 8 vCPUs (AMD EPYC, Intel Xeon).", "r²SCAN+rVV10 relaxations and responses to fields and strains, for 3 phases, in our DFT code (94 atoms): 4,334 s on 16 vCPUs (Intel Xeon).", "the phases relaxed again in r²SCAN, in our DFT code, with steps from PET-MAD (94 atoms): 1,066 s on 8 vCPUs (Intel Xeon).", "r²SCAN relaxations and responses to fields and strains, for 3 phases, in our DFT code (94 atoms): 2,844 s on 16 vCPUs (Intel Xeon).", "the phases relaxed again in PBEsol, in our DFT code, with steps from PET-MAD (94 atoms): 556 s on 8 vCPUs (Intel Xeon).", "PBEsol relaxations and responses to fields and strains, for 3 phases, in our DFT code (94 atoms): 1,194 s on 16 vCPUs (AMD EPYC).", "the phases relaxed again in LDA, in our DFT code, with steps from PET-MAD (94 atoms): 422 s on 8 vCPUs (AMD EPYC).", "LDA relaxations and responses to fields and strains, for 3 phases, in our DFT code (94 atoms): 1,155 s on 16 vCPUs (AMD EPYC).", "HSE06 single points in our DFT code, with a search for lower electronic states (94 atoms): 2,965 s on 16 vCPUs (Intel Xeon)."]}